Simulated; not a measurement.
{"formula": "SiPF", "space_group": "P3m1", "property": "refractive index and optical absorption", "method": {"name": "r²SCAN+rVV10 by independent particles, moved to HSE06's gap, without excitons, local fields, phonons or spin–orbit coupling", "program": "dft", "known_error": "In our tests on 54 crystals with direct gaps over 1.2 eV, it missed the refractive index measured below the gap by 3% on average, while Abbe numbers were about a quarter too high, and absorption near the edge was often only half the measured."}, "notes": ["Local fields would lower the index and the absorption most for light polarised perpendicular to its layers. In our tests on four layered semiconductors, that index less the one within the layers was 0.2 to 0.6 too high, so a large birefringence may be half the real one, and a small one many times too small or of the wrong sign.", "The onsets share the error of HSE06's gap. In our tests on 150 semiconductors to which it gave 1 to 4 eV, HSE06 missed the measured gap by 0.3 eV on average, and was up to about 1 eV too narrow in ionic ones.", "The remaining notes are on the crystal's structure and ground state.", "The gap in r²SCAN+rVV10 is typically 20 to 30% too narrow, by our tests."], "values": {"refractive_index_at_long_wavelengths": 2.24, "electronic_permittivity": 5.02, "refractive_index_at_589_nm": 2.35, "refractive_index_at_589_nm_by_polarisation": {"across c": 2.55, "along c": 1.88}, "birefringence_at_long_wavelengths": 0.567, "birefringence_at_589_nm": 0.671, "abbe_number": 16, "onset_of_direct_absorption_at_1_per_μm_eV": 4.0, "onset_above_band_gap_eV": 0.64, "onset_of_direct_absorption_at_10_per_μm_eV": 4.67, "direct_absorption_at_589_nm_per_μm": 0, "efficiency_of_an_ideal_solar_cell_0.5_μm_thick_by_direct_absorption_percent": 0.1}, "structure": {"cell": {"a": 3.514, "c": 5.354}, "sites": [["Si", "1a", 0, 0, 0], ["P", "1b", "1/3", "2/3", 0.1764], ["F", "1a", 0, 0, 0.7015]], "relaxed_in": "r²SCAN+rVV10", "starting_structure": "a calculated one from the Alexandria database"}, "ground_state": {"method": "r²SCAN+rVV10", "program": "dft", "energy_above_hull_meV_per_atom": 81, "magnetic_order": "none"}, "notes_on_the_results": {"notes": ["Every transition is moved up by 0.64 eV, which makes the least direct gap 3.80 eV, as in HSE06. The band gap in HSE06 is 3.36 eV, and without phonons nothing is absorbed between the two.", "The transition across r²SCAN+rVV10's least direct gap, at L, is weak: its Kane energy 2|p|²/m is 0.09 eV, as a mean over polarisations (0.13 across c and 0.03 along c). The first transition at that point whose mean Kane energy is 1 eV or more lies 0.85 eV higher.", "Some polarisation reaches 1 per μm at 3.91 eV, and at 4.69 eV all of them do, a spread of 0.78 eV. By axis, it is first reached at 3.91 eV across c and 4.69 eV along c.", "Up to 11 eV, the mean ε₂, smoothed by 0.1 eV, has peaks of 23 at 5.4 eV and 7.5 at 10.3 eV."]}, "run_times": {"this_property": ["HSE06 single point with band energies (3 atoms, 240 k-points, bands at 3 k-points): 9 s on 16 vCPUs (AMD EPYC).", "r²SCAN+rVV10 single point with independent-particle optics (3 atoms, 384 k-points, 20 bands, k·p interpolation between the k-points): 16 s on 4 vCPUs (AMD EPYC).", "r²SCAN+rVV10 single point with independent-particle optics (3 atoms, 384 k-points, 1 k-point for the optics, 7 empty bands): 6 s on 4 vCPUs (AMD EPYC).", "Together these used 3.9 vCPU-minutes."]}}